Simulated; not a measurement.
{"material": "amorphous Si₅₆Mg₃₆Al₈ oxide", "nominal_atomic_percent": {"Al": 3.08, "Mg": 13.85, "O": 61.54, "Si": 21.54}, "how_its_cells_were_made": "The learned potential PET-MAD-S 1.6 cooled 6 melts of about 100 atoms (starting temperature 3600 to 4100 K) at 79 to 90 K/ps, with its pressure corrected to DFT's, to 45% of their starting temperature, and then to 300 K in a few ps. VASP, in r²SCAN+rVV10 without spin, then relaxed each glass's atoms and volume at 0 K. Springs kept the hot anions from pairing. So fast a quench leaves more disorder than a real glass has, and the composition may really crystallise or unmix.", "cell": "Number 1 of 6. One cell's values scatter about the glass's.", "atoms_in_the_cell": {"Al": 4, "Mg": 14, "O": 62, "Si": 21}, "structure": {"method": "A learned potential's quench, last relaxed in r²SCAN+rVV10 by our DFT code.", "cubic_cell_side_angstrom": 10.756, "positions_angstrom": {"Al": [[2.49, 7.52, 5.42], [7.14, 8.6, 9.47], [9.25, 2.37, 4.44], [8.17, 3.08, 1.39]], "Mg": [[10.6, 1.27, 7.18], [8.46, 8.18, 6.99], [10.46, 4.39, 9.9], [5.09, 8.26, 6.77], [2.8, 0.09, 1.98], [4.38, 4.22, 3.92], [6.59, 2.8, 5.62], [0.3, 9.35, 8.35], [2.05, 5.68, 2.57], [7.02, 10.56, 6.44], [4.28, 8.43, 10.27], [7.25, 6.38, 0.34], [0.37, 2.1, 0.66], [10.66, 9.41, 0.67]], "O": [[9.58, 10.65, 8.15], [5.54, 0.58, 9.49], [0.96, 8.45, 9.99], [6.84, 9.15, 7.82], [5.48, 5.27, 7.85], [2.45, 3.96, 3.38], [4.11, 3.43, 0.44], [6.18, 4.63, 4.91], [5.4, 5.54, 10.31], [7.56, 6.88, 8.94], [3.11, 6.77, 10.23], [6.39, 7.02, 3.89], [10.75, 2.86, 3.73], [4.17, 7.0, 5.21], [10.32, 7.81, 7.44], [7.14, 6.67, 6.44], [8.57, 9.44, 10.17], [10.29, 7.94, 2.07], [6.67, 1.59, 7.26], [10.18, 5.27, 6.83], [1.36, 9.58, 2.1], [8.48, 9.51, 5.59], [8.42, 6.13, 2.02], [7.68, 1.44, 1.64], [9.53, 6.12, 10.66], [3.37, 4.54, 8.94], [6.77, 4.08, 1.02], [8.48, 3.64, 3.11], [4.13, 5.89, 2.83], [3.73, 0.73, 6.42], [1.44, 3.47, 10.45], [1.75, 7.41, 3.75], [3.16, 1.8, 9.42], [3.55, 10.05, 8.56], [1.69, 6.49, 6.5], [10.58, 5.42, 2.71], [9.62, 3.3, 0.53], [9.03, 10.5, 3.14], [1.31, 10.75, 7.41], [1.06, 6.33, 0.88], [6.05, 3.09, 9.44], [4.76, 2.49, 4.77], [0.85, 5.99, 8.95], [7.58, 1.47, 4.33], [4.5, 7.42, 8.42], [2.93, 8.99, 6.25], [1.71, 1.72, 2.08], [7.99, 1.35, 9.6], [10.37, 0.43, 10.63], [8.7, 3.25, 5.86], [3.67, 10.36, 0.3], [4.46, 8.57, 3.1], [7.98, 4.52, 7.95], [9.99, 0.89, 5.31], [10.19, 3.02, 8.1], [3.93, 0.2, 3.74], [0.1, 9.21, 4.45], [5.6, 9.64, 5.36], [2.13, 1.76, 4.7], [6.35, 10.33, 2.89], [8.62, 5.8, 4.61], [6.14, 8.14, 0.03]], "Si": [[2.96, 3.35, 9.99], [4.35, 5.89, 9.0], [1.54, 2.62, 3.43], [6.98, 5.8, 7.89], [9.08, 0.16, 9.66], [7.04, 5.97, 4.93], [5.58, 3.96, 10.72], [9.59, 10.21, 4.67], [1.51, 6.93, 10.17], [9.3, 3.97, 7.17], [7.61, 0.56, 2.95], [0.72, 8.53, 3.12], [3.95, 0.42, 9.7], [5.16, 9.84, 3.84], [10.11, 6.4, 1.38], [0.39, 6.42, 7.4], [2.82, 10.34, 7.12], [6.57, 1.68, 8.87], [3.66, 1.35, 4.94], [9.03, 5.16, 3.19], [4.77, 7.08, 3.68]]}}, "density": {"method": "The volume that VASP's r²SCAN+rVV10 gave after the learned potential's quench.", "known_error": "It was 4% from the measured density (root mean square) in 45 oxide glasses and dense films.", "g_per_cm3": 2.71}, "thermal_conductivity": {"method": "Calculated by the harmonic theory of Allen and Feldman, in r²SCAN+rVV10 without spin, by our plane-wave PAW DFT code. That relaxed the cell's atoms again at its volume, to 0.003 eV/Å, and found its force constants by perturbation theory, at 500 eV and Γ. They were interpolated to 4×4×4 wavevectors, with the long-ranged forces of the Born charges. A mode's diffusivity sums its couplings to the others by the heat flux, and we gave that sum's delta function a Gaussian's standard deviation of 1.4 meV, which is four spacings of the lower half of the modes. The modes have Bose–Einstein statistics, and the structure is frozen at every temperature. Anharmonicity, the long free paths of sound waves, any electrons' heat and a film's interfaces are left out.", "known_error": "It usually reads low, and it failed its check on films. For about 55 bulk oxide glasses at room temperature, it gave a median 0.8 of the measured value, and 0.65 to 1.1 for eight in ten. About a quarter of those were measured as diffusivities, which we multiplied by our own heat capacities. For 19 oxide and nitride films the median was 0.8 too, but that range was 0.5 to 1.6, and it predicted the changes between one laboratory's films no better than assuming none. In–Zn and In–Ga–Zn oxides read 0.45 to 0.75, and no oxide of Hf or Zr could be checked. Other temperatures are nearly unchecked, and the cold values can be much lower still, as Si₃N₄'s was at 100 K.", "at_300_k_w_per_m_k": 1.02, "along_x_y_and_z_at_300_k_w_per_m_k": [1.12, 1.1, 0.856], "by_temperature_w_per_m_k": {"100 K": 0.478, "150 K": 0.692, "200 K": 0.842, "250 K": 0.948, "300 K": 1.02, "400 K": 1.13, "500 K": 1.19, "600 K": 1.23}}, "dielectric_response": {"method": "Perturbation theory in r²SCAN+rVV10 by our DFT code, on a shifted 2×2×2 mesh, with the ions' part from the harmonic modes at Γ. One soft mode can dominate that part in a cell.", "known_error": "These weren't themselves checked against measurements. In 356 oxide cells both constants were a median 2% above those of a method in VASP, whose static constant erred by about 25% against measured oxides. That one was 1.6 to 1.8 times too high for five of nine films with much La or Zr, and only 0.4 to 0.6 of the four highest measured constants, those of Nb₂O₅, SrTa₂O₆, LaLuO₃ and a bismuth borate.", "electronic_dielectric_constant": 2.5, "static_dielectric_constant": 6.36, "mean_born_charges_e": {"Al": 2.66, "Mg": 2.05, "O": -1.68, "Si": 3.09}}, "run_times": ["r²SCAN+rVV10 relaxation, perturbation theory with a field and Allen–Feldman sums in our DFT code (101 atoms): 428 s on 16 vCPUs (AMD EPYC)."]}